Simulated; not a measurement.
{"step": "Al(CH3CH(CH2)CH3)2(CH3)* → Al(CH3CH(CH2)CH3)(CH3)* + CH3CH(CH2)CH3*", "abbreviations": {"CH3CH(CH2)CH3": "isobutyl, C4H9"}, "face": "D0₂₃-ZrAl₃(110)", "about": "Part of a network of reactions for the thermal atomic layer deposition of ZrAl3 on itself. The slab was cut from the crystal at rev-vdW-DF2's lattice (a = 4.007, c = 17.296 Å), and is 8.6 Å thick, with its lowest 57% of atoms held and Al outermost. In rev-vdW-DF2 it had the lowest surface energy of 26 endings of 5 low-index faces that aren't polar, each in its smallest cell, at chemical potentials midway between those of the film's equilibria with its two neighbouring solids. In rev-vdW-DF2's tests of this slab with Cl, CO and an adatom, a finer k-mesh than the energies' moved an energy of adsorption by up to 0.03 eV (1.9%), a wider cell (where the site was the same) by 0.01 eV (0.7%), and more held layers by 0.05 eV (3.6%), where the percentages are of those energies' mean size. The film is taken to be this form of the crystal, though it may grow in another, or be amorphous.", "method": "Plane-wave PAW DFT in our DFT code. rev-vdW-DF2 made the structures and vibrations, from starts that learned potentials proposed, and r²SCAN+rVV10, optB88-vdW and RPBE are single points on those structures. optB88-vdW is close kin to rev-vdW-DF2, so their agreement shows little, and RPBE has no dispersion, so it binds large fragments too weakly. A star marks what is adsorbed. Each fragment is alone in its cell on a clean face, where a film that grows is crowded and rough. Energies are electronic, with no zero-point energy unless they say so. The slab is Al110Zr30, with its lowest 80 atoms held, in a cell of 2.45 nm² by 27.5 Å, with a dipole correction. Its k-mesh is 2×2 shifted for structures and 2×2 shifted for energies, which are extrapolated from a Gaussian smearing of 0.2 eV. Each energy had a search for lower electronic states. rev-vdW-DF2's also tested for a magnet, and the other methods have spin only where it found one. Wavenumbers are with the slab held still, so by the reduced mass the stretch of a bond to one of its atoms is too low, by up to about half where that atom is much the lighter. Reactants and products are each at their lowest found, and apart, from runs that aren't among those timed here. Free molecules and solids were relaxed in rev-vdW-DF2 too, in cells and meshes of their own, and each method has one cutoff for them and the slab. Atoms count as bonded within 1.22 times the sum of their covalent radii plus 0.1 Å, and hollows of different stacking aren't told apart.", "search": "The learned potential PET-MAD began 18 scans and 40 guesses with the bonds half made, and refined the lowest, which it also tried at 24 other places. Another learned potential climbed from 32 copies of the lowest tops. DFT tried 3 of the lowest paths, and a lower one may exist. Moves between sites and conformers are taken to be faster than the step. One calculator jumped between all these structures, which is the likely cause of any warning on its trajectory's energy.", "known_errors": ["Against 15 barriers of small molecules on Ru, Rh, Ir and NiAl, derived from measurements (three are those of functionals that match molecular beams, one of them RPBE), the mean absolute error was 0.41 eV (46% of the mean size) in rev-vdW-DF2, 0.50 (55%) in r²SCAN+rVV10, 0.35 (39%) in optB88-vdW and 0.16 (18%) in RPBE. On average rev-vdW-DF2 put the 7 from the gas 0.56 eV (77%) too low, the 5 splittings on the surface 0.29 eV (31%) too low and the 3 recombinations 0.28 eV (22%) too high. In rev-vdW-DF2, 29 differences between them of over 0.2 eV (0.87 on average) were 58% off, and 86% had the right sign. So rev-vdW-DF2 missed our pass mark (0.2 eV and 25%, with differences under 50% off and 85% right in sign). RPBE met it. Trends between faces are barely tested. No measured case had a halogen, a precursor or a large ligand, or was on Mo or a silicide.", "In all 26 whole reactions that were checked against tabulated enthalpies (of metal halides, carbonyls and RuO₄), all four methods put the way from the gaseous precursor to the film too far uphill, by a mean 1.6 to 1.9 eV a molecule (47% to 57% of the mean size). Their spread doesn't show this error, and how it's shared among the steps is unknown.", "A random 162 steps were searched again on PET-MAD alone, about three times as hard and from another seed. In rev-vdW-DF2 its top was over 0.1 eV lower (about 14% of a typical barrier) in 24, and that much higher in 11. Only 10 of the lower ones were converged saddles that lead to the products, and those were at most 0.5 eV lower.", "As a test of the program alone, VASP made r²SCAN+rVV10 single points on the same structures for 1099 steps of smaller fragments without spin. Its barriers differed from our DFT code's by a mean 0.004 eV (0.6% of their mean size), and by at most 0.03."], "outcome": "On the lowest proposed path DFT found no saddle, and its start relaxed straight to the products. The top is no stationary point: DFT relaxed it with its reacting coordinates held where PET-MAD's path was highest, and with springs on any other bond within the adsorbate that was about to part.", "top_above_the_reactants_eV": {"r²SCAN+rVV10": 0.21, "optB88-vdW": 0.09, "RPBE": 0.14}, "top_above_the_free_molecule_eV": {"r²SCAN+rVV10": -1.41, "optB88-vdW": -1.37, "RPBE": 0.15, "signs": "differ, but only by RPBE's"}, "reaction_energy_eV": {"rev-vdW-DF2": -0.13, "r²SCAN+rVV10": -0.03, "optB88-vdW": -0.11, "RPBE": -0.33, "range": "0.30 eV, 200% of their mean size (0.10 eV without RPBE)", "signs": "too near zero to tell"}, "rates": {"about": "By transition-state theory, at kT/h over the highest in free energy of the top and the two sides, with no tunnelling, diffusion or count of equivalent paths. Where two fragments meet, a constant is per site, and is to be multiplied by both coverages. The adsorbate's atoms vibrate harmonically on a rigid slab, with imaginary modes and those under 50 cm⁻¹ raised to that, which understates the entropy of what is loosely bound.", "°C": [200, 300, 400], "forward": {"rev-vdW-DF2_zero_point_change_to_the_top_eV": -0.01, "rev-vdW-DF2_prefactor_over_the_top_at_300_°C_per_s": "9.0e+12", "log10_rate_constant_per_s": {"rev-vdW-DF2": [11.8, 12.0, 12.2], "r²SCAN+rVV10": [10.8, 11.2, 11.5], "optB88-vdW": [12.1, 12.3, 12.4], "RPBE": [11.6, 11.8, 12.0], "range": [1.3, 1.1, 0.9], "range_without_RPBE": [1.3, 1.1, 0.9]}}, "backward": {"rev-vdW-DF2_zero_point_change_to_the_top_eV": 0.02, "rev-vdW-DF2_prefactor_over_the_top_at_300_°C_per_s": "1.1e+12", "log10_rate_constant_per_s": {"rev-vdW-DF2": [9.3, 9.7, 10.1], "r²SCAN+rVV10": [9.3, 9.8, 10.1], "optB88-vdW": [9.7, 10.1, 10.4], "RPBE": [6.8, 7.7, 8.4], "range": [2.9, 2.4, 2.0], "range_without_RPBE": [0.4, 0.4, 0.3]}}, "from_the_gas": {"about": "Of an ideal gas that is trapped at every collision, and then either leaves or takes this step, on 15 sites a nm².", "collisions_per_site_and_s_at_10_Pa": [6500.0, 5900.0, 5400.0], "log10_chance_per_collision": {"rev-vdW-DF2": [0.0, 0.0, 0.0], "r²SCAN+rVV10": [0.0, 0.0, 0.0], "optB88-vdW": [0.0, 0.0, 0.0], "RPBE": [-9.0, -8.6, -8.2], "range": [9.0, 8.6, 8.2], "range_without_RPBE": [0.0, 0.0, 0.0]}}}, "in_rev-vdW-DF2": {"apart": {"Al(CH3CH(CH2)CH3)2(CH3)*": "Al to 2 Al and 1 Zr; C to 1 Al (×2)", "Al(CH3CH(CH2)CH3)(CH3)*": "Al to 3 Al and 1 Zr; C to 1 Al", "CH3CH(CH2)CH3*": "C to 1 Al"}, "along_the_path": {"top": {"eV_against_the_top_on_the_structures_mesh": 0.0, "parting_Al1–C2_Å": 2.49, "bonded": "Al to 2 Al and 1 Zr; C to 1 Al"}, "after": {"eV_against_the_top_on_the_structures_mesh": -0.24, "parting_Al1–C2_Å": 3.55, "bonded": "Al to 3 Al and 1 Zr; C to 1 Al (×2)"}}, "at_the_top": {"bonds_to_the_slab_Å": {"Al1–Al(s)": [2.67, 3.15], "Al1–Zr(s)": [3.14], "C2–Al(s)": [2.14]}, "own_bonds_Å": {"Al1–C2": 2.49, "C2–C5": 1.54, "C5–C7": 1.53, "C5–C11": 1.53, "Al1–C15": 2.01, "C15–C18": 1.53, "C18–C20": 1.53, "C18–C24": 1.53, "Al1–C28": 2.01}, "bader_charge_e": -0.75, "bader_charges_e": {"Al1": 1.58, "C2": -0.78, "C5": 0.09, "C7": 0.0, "C11": 0.03, "C15": -0.64, "C18": 0.07, "C20": 0.01, "C24": 0.02, "C28": -0.7}, "work_function_eV": {"clean": 4.21, "with_it": 4.08}, "d_band_centre_of_the_bonded_atoms_when_clean_eV": 1.24, "largest_move_of_a_slab_atom_Å": 0.19, "wavenumbers_cm-1": "49i 36 40 45 58 71 77 83 103 131 143 156 173 200 212 222 240 244 247 270 287 322 371 383 391 412 498 546 564 577 613 622 671 800 805 889 903 917 928 936 943 984 989 1041 1053 1142 1143 1153 1159 1174 1179 1192 1290 1297 1301 1310 1333 1343 1359 1360 1370 1378 1382 1401 1421 1431 1433 1433 1442 1446 1446 1452 2816 2831 2840 2876 2878 2888 2902 2918 2924 2934 2940 2944 2954 2960 2983 2984 2987 2990 2991 2994 3003", "structure_Å": "Al1 0.00 0.00 1.66; C2 0.32 2.38 2.30; H3 0.64 3.41 2.01; H4 1.27 1.96 2.68; C5 -0.66 2.57 3.48; H6 -0.92 1.58 3.90; C7 -1.96 3.25 3.06; H8 -1.76 4.24 2.62; H9 -2.64 3.40 3.91; H10 -2.51 2.64 2.31; C11 0.02 3.38 4.59; H12 0.29 4.38 4.23; H13 -0.65 3.50 5.46; H14 0.94 2.88 4.93; C15 1.54 -0.58 2.82; H16 1.24 -0.32 3.86; H17 2.44 0.03 2.62; C18 1.94 -2.06 2.77; H19 2.22 -2.30 1.72; C20 0.78 -2.98 3.17; H21 0.45 -2.76 4.20; H22 -0.10 -2.84 2.52; H23 1.06 -4.04 3.12; C24 3.17 -2.36 3.63; H25 3.48 -3.41 3.55; H26 2.97 -2.14 4.70; H27 4.03 -1.73 3.32; C28 -1.77 -0.42 2.51; H29 -2.56 0.32 2.31; H30 -1.63 -0.47 3.61; H31 -2.18 -1.40 2.23; Zr(s) 0.24 -0.30 -1.46; Al(s) 0.13 2.23 0.18; Al(s) 2.56 0.72 -0.04"}}, "notes": ["Whatever has over nine atoms other than H is in a wider cell than the rest. Each energy is taken against its own cell's clean slab.", "No barrier was sought between the gas and its adsorbed state."], "run_times": ["a search for a fragment's poses with the learned potential PET-MAD (171 atoms): 2,231 s on 16 vCPUs (AMD EPYC).", "a search for a step's saddles with the learned potential PET-MAD (171 atoms): 2,236 s on 16 vCPUs (Intel Xeon).", "rev-vdW-DF2 search for a saddle and its ends in our DFT code, with the learned potential PET-MAD choosing the steps, 2 runs (171 atoms): 189 to 3,240 s each on 16 vCPUs (AMD EPYC, Intel Xeon).", "rev-vdW-DF2 relaxation of a slab in our DFT code (140 atoms): 65 s on 16 vCPUs (AMD EPYC).", "rev-vdW-DF2 single point on a slab in our DFT code, with a search for lower electronic states, 3 runs (140 to 171 atoms): 54 to 1,018 s each on 16 vCPUs (AMD EPYC, Intel Xeon).", "r²SCAN+rVV10 single point on a slab in our DFT code, with a search for lower electronic states, 2 runs (140 to 171 atoms): 185 to 318 s each on 16 vCPUs (AMD EPYC, Intel Xeon).", "optB88-vdW single point on a slab in our DFT code, with a search for lower electronic states, 2 runs (140 to 171 atoms): 87 to 207 s each on 16 vCPUs (Intel Xeon).", "RPBE single point on a slab in our DFT code, with a search for lower electronic states, 2 runs (140 to 171 atoms): 33 to 42 s each on 16 vCPUs (AMD EPYC).", "searches for saddles and their ends with a learned potential, and not DFT (171 atoms): 40 s on one shared H100.", "rev-vdW-DF2 force constants of an adsorbate by finite differences in our DFT code, 6 runs (171 atoms): 969 to 3,351 s each on 16 vCPUs (AMD EPYC, Intel Xeon)."]}